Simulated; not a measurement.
{"fragment": "Al(C2H5)2F", "formula": "AlC4H10F", "face": "RuAl(100)", "about": "Part of a network of reactions for the thermal atomic layer deposition of RuAl on itself. The slab was cut from the crystal at rev-vdW-DF2's lattice (a = 2.993 Å), and is 8.8 Å thick, with its lowest 57% of atoms held and Al outermost. In rev-vdW-DF2 it had the lowest surface energy of 8 endings of 5 low-index faces that aren't polar, each in its smallest cell, at chemical potentials midway between those of the film's equilibria with its two neighbouring solids. In rev-vdW-DF2's tests of this slab with Cl, CO and an adatom, a finer k-mesh than the energies' moved an energy of adsorption by up to 0.02 eV (0.9%), a wider cell (where the site was the same) by 0.02 eV (0.9%), and more held layers by 0.02 eV (1.2%), where the percentages are of those energies' mean size.", "method": "Plane-wave PAW DFT. rev-vdW-DF2 made the structures and vibrations, from starts that learned potentials proposed, and r²SCAN+rVV10, optB88-vdW and RPBE are single points on those structures. optB88-vdW is close kin to rev-vdW-DF2, so their agreement shows little, and RPBE has no dispersion, so it binds large fragments too weakly. A star marks what is adsorbed. Each fragment is alone in its cell on a clean face, where a film that grows is crowded and rough. Energies are electronic, with no zero-point energy unless they say so. The slab is Al48Ru36, with its lowest 48 atoms held, in a cell of 1.07 nm² by 27.5 Å, with a dipole correction. Its k-mesh is 2×2 shifted for structures and 3×3 for energies, which are extrapolated from a Gaussian smearing of 0.2 eV. Each energy had a search for lower electronic states. rev-vdW-DF2's also tested for a magnet, and the other methods have spin only where it found one. Free molecules and solids were relaxed in rev-vdW-DF2 too, in cells and meshes of their own, and each method has one cutoff for them and the slab. Atoms count as bonded within 1.22 times the sum of their covalent radii plus 0.1 Å, and hollows of different stacking aren't told apart. Wavenumbers are with the slab held still, so by the reduced mass the stretch of a bond to one of its atoms is too low, by up to about half where that atom is much the lighter.", "search": "The learned potential PET-MAD relaxed 112 starts, which were made by docking it at random sites. It then tried 96 changes to the lowest. Another learned potential relaxed 144 more starts. DFT relaxed 5 of the proposed structures.", "known_errors": ["Against 9 binding energies of H, O and small molecules on Ru, Rh and Ir, derived from measurements, the mean absolute error was 0.33 eV (29% of the mean size) in rev-vdW-DF2, 0.49 (43%) in r²SCAN+rVV10, 0.33 (29%) in optB88-vdW and 0.29 (25%) in RPBE. In rev-vdW-DF2, all of them were too strong. RPBE's error is mostly that of NH₃ and two alkanes, which it binds too weakly or not at all. In rev-vdW-DF2, 7 differences between them of over 0.2 eV (0.61 on average) were 25% off, and 100% had the right sign. So rev-vdW-DF2 missed our pass mark (0.2 eV and 25%, with differences under 50% off and 85% right in sign). Trends between faces are barely tested. No measured case had a halogen, a precursor or a large ligand, or was on Mo or a compound.", "In all 26 whole reactions that were checked against tabulated enthalpies (of metal halides, carbonyls and RuO₄), all four methods put the way from the gaseous precursor to the film too far uphill, by a mean 1.6 to 1.9 eV a molecule (47% to 57% of the mean size). Their spread doesn't show this error, and how it's shared among the steps is unknown.", "A random 75 early fragments were searched again, about three times as hard and from another seed. In rev-vdW-DF2 that found a state over 0.1 eV lower (3% of a mean formation energy) in 6 of them, by at most 0.8 eV. The larger ones among them had had about 50 to 65 starts on PET-MAD, where later ones have 112."], "adsorption_energy_eV": {"reaction": "Al(C2H5)2F(g) → Al(C2H5)2F*", "rev-vdW-DF2": -2.08, "r²SCAN+rVV10": -2.36, "optB88-vdW": -2.13, "RPBE": -1.01, "range": "1.35 eV, 71% of their mean size (0.28 eV without RPBE)", "signs": "agree"}, "formation_energy_eV": {"reaction": "Al(solid) + 4 CH4(g) + HF(g) → Al(C2H5)2F* + 3.5 H2(g)", "rev-vdW-DF2": -0.57, "r²SCAN+rVV10": -0.54, "optB88-vdW": -0.87, "RPBE": 0.92, "range": "1.79 eV, 247% of their mean size (0.33 eV without RPBE)", "signs": "differ, but only by RPBE's"}, "desorption": {"about": "Whole, by detailed balance with an ideal gas, assuming that every collision sticks with no barrier, on 15 sites a nm². It may react sooner. The adsorbate's atoms vibrate harmonically on a rigid slab, with imaginary modes and those under 50 cm⁻¹ raised to that, which understates the entropy of what is loosely bound.", "°C": [200, 300, 400], "rev-vdW-DF2_zero_point_change_on_adsorbing_eV": 0.01, "free_energy_of_adsorption_at_10_Pa_eV": {"rev-vdW-DF2": [-0.61, -0.31, -0.01], "r²SCAN+rVV10": [-0.89, -0.59, -0.29], "optB88-vdW": [-0.66, -0.36, -0.06], "RPBE": [0.46, 0.76, 1.05]}, "log10_rate_constant_per_s": {"rev-vdW-DF2": [-2.6, 1.1, 3.7], "r²SCAN+rVV10": [-5.5, -1.3, 1.7], "optB88-vdW": [-3.1, 0.7, 3.4], "RPBE": [8.8, 10.5, 11.7], "range": [14.3, 11.8, 10.0], "range_without_RPBE": [2.9, 2.4, 2.0]}}, "in_rev-vdW-DF2": {"bonded": "Al to 4 Al and 1 Ru; C to 1 Al; F to 1 Al", "bonds_to_the_slab_Å": {"Al1–Al(s)": [2.62, 2.71, 2.96, 2.98], "Al1–Ru(s)": [2.64], "C9–Al(s)": [2.34], "F16–Al(s)": [1.85]}, "own_bonds_Å": {"Al1–C2": 1.99, "C2–C5": 1.53, "Al1–C9": 2.11, "C9–C12": 1.54, "Al1–F16": 1.86}, "bader_charge_e": -0.43, "bader_charges_e": {"Al1": 2.14, "C2": -0.64, "C5": 0.03, "C9": -0.79, "C12": 0.03, "F16": -0.96}, "work_function_eV": {"clean": 3.36, "with_it": 3.48}, "d_band_centre_of_the_bonded_atoms_when_clean_eV": -1.24, "largest_move_of_a_slab_atom_Å": 0.38, "wavenumbers_cm-1": "49 64 78 84 98 128 158 167 185 196 214 261 289 302 368 434 473 510 581 601 876 891 929 951 974 987 1171 1179 1203 1214 1354 1360 1374 1385 1431 1437 1446 1452 2832 2870 2888 2900 2914 2919 2944 2966 2971 2993", "structure_Å": "Al1 0.00 0.00 1.75; C2 -1.31 0.47 3.18; H3 -0.97 -0.06 4.09; H4 -2.30 0.03 2.94; C5 -1.49 1.97 3.48; H6 -1.90 2.51 2.61; H7 -2.19 2.15 4.31; H8 -0.54 2.45 3.75; C9 1.88 0.59 2.50; H10 1.45 1.41 3.09; H11 2.77 1.10 2.06; C12 2.42 -0.53 3.42; H13 2.87 -1.34 2.82; H14 1.62 -0.99 4.02; H15 3.18 -0.15 4.11; F16 0.18 -1.84 1.96; Ru(s) -0.19 0.09 -0.88; Al(s) 0.23 -2.15 0.13; Al(s) -0.65 2.29 0.00; Al(s) 2.01 0.53 0.16; Al(s) -2.40 -0.34 0.02"}, "run_times": ["a search for a fragment's poses with the learned potential PET-MAD (100 atoms): 704 s on 16 vCPUs (Intel Xeon).", "relaxations with a learned potential, and not DFT (100 atoms): 32 s on one shared H100.", "rev-vdW-DF2 relaxation of a slab, 6 runs (84 to 100 atoms): 28 to 633 s each on 16 vCPUs (AMD EPYC, Intel Xeon).", "rev-vdW-DF2 single point on a slab, with a search for lower electronic states, 3 runs (84 to 100 atoms): 16 to 222 s each on 16 vCPUs (AMD EPYC).", "r²SCAN+rVV10 single point on a slab, with a search for lower electronic states, 2 runs (84 to 100 atoms): 105 to 123 s each on 16 vCPUs (AMD EPYC).", "optB88-vdW single point on a slab, with a search for lower electronic states, 2 runs (84 to 100 atoms): 30 to 181 s each on 16 vCPUs (AMD EPYC, Intel Xeon).", "RPBE single point on a slab, with a search for lower electronic states, 2 runs (84 to 100 atoms): 25 to 38 s each on 16 vCPUs (AMD EPYC).", "rev-vdW-DF2 force constants of an adsorbate by finite differences in the DFT code, 3 runs (100 atoms): 405 to 1,587 s each on 16 vCPUs (AMD EPYC, Intel Xeon)."]}